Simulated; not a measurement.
{"formula": "CaMg(CO3)2", "space_group": "R-3", "property": "relaxed structure and ground state", "method": {"name": "PBE", "program": "dft", "in_general": "The crystal is relaxed with density functional theory in a plane-wave PAW code, using PBE, a GGA functional, with spin. DFT starts from a learned potential's guess (PET-MAD or PET-OMat) where that lies near the starting structure, and from the starting structure too where the guess goes far. A few collinear magnetic orders are tried wherever a moment survives, and the relaxation keeps the starting symmetry unless such an order lowers it. All this is at 0 K, for perfectly ordered crystals, without zero-point energy, spin–orbit coupling, a Hubbard U or long-range dispersion forces."}, "values": {"volume_Å3_per_atom": 11.04, "density_g_per_cm3": 2.77, "formation_energy_eV_per_atom": -2.156, "band_gap_eV": 5.08, "least_direct_gap_eV": 5.48, "magnetic_order": "none"}, "structure": {"cell": {"a": 4.856, "c": 16.222}, "sites": [["Ca", "3a", 0, 0, 0], ["Mg", "3b", 0, 0, 0.5], ["C", "6c", 0, 0, 0.2428], ["O", "18f", 0.0325, 0.2813, 0.2439]], "relaxed_in": "PBE", "starting_structure": "a measured one from the Crystallography Open Database", "before_relaxation": {"space_group": "R-3", "cell": {"a": 4.807, "c": 16.002}, "sites": [["Ca", "3a", 0, 0, 0], ["Mg", "3b", 0, 0, 0.5], ["C", "6c", 0, 0, 0.2429], ["O", "18f", 0.0354, 0.2834, 0.2439]]}}, "measured": ["Measured at 297 K: a = 4.807 Å and c = 16.002 Å (Reeder and Markgraf, American Mineralogist 71, 795, 1986; COD 9001004). The relaxed volume is 3.5% larger. In the measured cell, the relaxed fractional coordinates put every atom within 0.02 Å of its measured place."], "notes_on_the_results": {"notes": ["Relaxed CaMg(CO₃)₂: space group R-3, 10 atoms in the primitive cell, 11.04 Å³ per atom, 2.77 g/cm³", "Neighbours: Ca has 6 O at 2.40 Å [CaO₆ octahedron]. Mg has 6 O at 2.11 Å [MgO₆ octahedron]. C has 3 O at 1.29 Å. O has 1 C at 1.29 Å, 1 Mg at 2.11 Å and 1 Ca at 2.40 Å. The shortest Ca–Mg distance is 3.90 Å.", "Formation energy: −2.156 eV per atom, from fcc Ca (space group Fm-3m), hcp Mg (space group P6_3/mmc), graphite (space group P6_3/mmc) and O₂ molecules.", "Magnetism: no moments survive from a start with parallel spins.", "Band gap (PBE): 5.08 eV, indirect, from a point near k = (0.56, −0.13, 0.56) to the zone-boundary point k = (0, 0, 1.5). The least direct gap is 5.48 eV, at the zone-boundary point k = (0, 0.5, 1). Here k is in the reciprocal axes of the conventional cell."]}, "run_times": {"this_calculation": ["PBE single point, 2 runs (10 atoms): 4 s (432 k-points) and 8 s (98 k-points, spin-polarised) on 4 vCPUs (AMD EPYC).", "PBE relaxation (10 atoms, 98 k-points, 7 steps): 13 s on 4 vCPUs (AMD EPYC).", "PBE single point with band energies, 2 runs (10 atoms, 98 k-points): 4 s (bands at 89 k-points) and 5 s (bands at 140 k-points) on 4 vCPUs (AMD EPYC).", "Together these used 2.3 vCPU-minutes."]}}